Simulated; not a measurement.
{"formula": "Zr2OS3", "space_group": "C2/m", "property": "refractive index and optical absorption", "method": {"name": "r²SCAN by independent particles, moved to HSE06's gap, without excitons, local fields, phonons or spin–orbit coupling", "program": "dft", "known_error": "In our tests on 54 crystals with direct gaps over 1.2 eV, it missed the refractive index measured below the gap by 3% on average, while Abbe numbers were about a quarter too high, and absorption near the edge was often only half the measured."}, "notes": ["The onsets share the error of HSE06's gap. In our tests on 150 semiconductors to which it gave 1 to 4 eV, HSE06 missed the measured gap by 0.3 eV on average, and was up to about 1 eV too narrow in ionic ones.", "The remaining notes are on the crystal's structure and ground state.", "The gap in r²SCAN is typically 20 to 30% too narrow, by our tests."], "structure": {"cell": {"a": 14.37, "b": 3.705, "c": 9.599, "beta": 117.14}, "sites": [["Zr", "4i", 0.0967, 0, 0.4405], ["Zr", "4i", 0.3541, 0, 0.188], ["O", "4i", 0.0698, 0, 0.6446], ["S", "4i", 0.1559, 0, 1.0009], ["S", "4i", 0.2749, 0, 0.3806], ["S", "4i", 0.4512, 0, 0.7602]], "relaxed_in": "r²SCAN", "starting_structure": "a calculated one from the Alexandria database"}, "values": {"refractive_index_at_long_wavelengths": 2.76, "electronic_permittivity": 7.61, "refractive_index_at_589_nm": 3.13, "refractive_index_at_589_nm_by_polarisation": {"at 26° from a": 2.89, "along b": 3.16, "at 53° from c": 3.31}, "birefringence_at_long_wavelengths": 0.207, "birefringence_at_589_nm": 0.42, "abbe_number": null, "onset_of_direct_absorption_at_1_per_μm_eV": 2.19, "onset_above_band_gap_eV": 0.24, "onset_of_direct_absorption_at_10_per_μm_eV": 2.58, "direct_absorption_at_589_nm_per_μm": 0, "efficiency_of_an_ideal_solar_cell_0.5_μm_thick_by_direct_absorption_percent": 16.4}, "ground_state": {"method": "r²SCAN", "program": "dft", "energy_above_hull_meV_per_atom": 81, "magnetic_order": "none"}, "notes_on_the_results": {"notes": ["Every transition is moved up by 0.53 eV, which makes the least direct gap 2.14 eV, as in HSE06. The band gap in HSE06 is 1.95 eV, and without phonons nothing is absorbed between the two.", "The transition across r²SCAN's least direct gap, at Γ, is weak: its Kane energy 2|p|²/m is 0.54 eV, as a mean over polarisations. The first transition at that point whose mean Kane energy is 1 eV or more lies 2.32 eV higher.", "Some polarisation reaches 1 per μm at 2.15 eV, and at 2.31 eV all of them do, a spread of 0.16 eV. The first polarisation lies at 58° from c and the last at 29° from a, 88° apart.", "Up to 9 eV, the mean ε₂, smoothed by 0.1 eV, has a peak of 10 at 6.6 eV.", "The mean index rises by 0.2613 from 656 to 486 nm, for an Abbe number of 8.2, which doesn't count, since the crystal absorbs at or near those wavelengths.", "Sunlight (AM1.5G) offers 15.8 mA/cm² above the band gap of 1.95 eV, of which a film 500 nm thick on a mirror, with no reflection at its front, absorbs 10.9 by direct transitions. With only the radiative loss of a perfect absorber with that gap, a film's efficiency would be 16.4%."]}, "run_times": {"this_property": ["HSE06 single point with band energies (12 atoms, 81 k-points, bands at 9 k-points): 26 s on 16 vCPUs (AMD EPYC).", "r²SCAN single point with independent-particle optics (12 atoms, 81 k-points, 113 bands, k·p interpolation between the k-points): 61 s on 4 vCPUs (AMD EPYC).", "r²SCAN single point with independent-particle optics (12 atoms, 81 k-points, 1 k-point for the optics, 40 empty bands): 16 s on 4 vCPUs (AMD EPYC).", "Together these used 12 vCPU-minutes."]}}